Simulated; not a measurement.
{"material": "amorphous NdScO₃ on 4H-SiC", "family": "amorphous insulators on GaN and silicon carbide", "design": {"channel": "4H-SiC", "host": "Sc", "guest": "Nd", "share": 0.5, "nitrogen": 0}, "what": "one periodic stack of amorphous NdScO₃ and 4H-SiC(0001), with two interfaces", "formula": "Nd19Sc19C120H24O69Si120", "method": "Quenched from the melt with the learned potential PET-MAD, and partly relaxed in r²SCAN (our DFT code) with the channel's inner planes held. The barriers use this stack's line-up, HSE06 edges for the channel, and dielectric-dependent PBE0 edges for the vibrating glass. The channel is two mirrored halves, whose backs are capped with hydrogen and face each other across a gap.", "check_against_measurements": {"summary": "Barriers for holes were compared with 18 photoemission values from three groups, mostly of simple oxides on GaN. A change of insulator within one group's values was 0.63 eV off, against 1.03 eV for predicting no change, but among the metal oxides alone it was hardly better than predicting no change. Barriers for electrons failed the same check (1.6 eV off, no better than no change), and oxynitrides, the interface's own dipole and the other properties are unchecked.", "properties": {"barrier for holes": {"bar": "missed, with an error in a change of 0.63 eV, where 0.5 was allowed and predicting no change gives 1.03", "least_change_taken_as_resolved": "0.65 eV"}}, "failed": {"barrier for electrons": "an error in a change of 1.63 eV, against a bar of 0.50 and 1.60 for predicting no change"}}, "known_limit": "Against 12 measured cases on GaN and SiC, ten of this method's conduction edges were within about 0.8 eV, as often high as low. MgO's was about 3 eV too low, and that of an oxide of Al and Ti 1.5 eV too high. So a change in the barrier for electrons between insulators was no better than predicting none. Where our DFT code holds a lanthanide's 4f shell in the core, it uses pslibrary's PAW files with an added f projector. That projector was set by agreement with VASP, so a repeat in VASP isn't wholly independent.", "caveats": ["The learned potential treated Nd as La. DFT has Nd with its 4f shell in the core, so the edges leave out any 4f levels.", "By our own rule, a cell is partly crystallised if its cations' strongest Bragg peak is over half a perfect crystal's. Glassy ones have 0.15 to 0.4 of it, and some lie between.", "The hybrid's gaps of these glasses can miss those of real films by about 2 eV either way. Silica's is 9.9 eV against a measured 8.9 (Afanas'ev and Stesmans, 2000), and MgO's barriers on GaN are 2.3 eV for holes and 0.1 for electrons, against a measured 1.2 and 2.8 (Supardan and colleagues, 2019)."], "quench_ps": 13.8, "partly_crystallised": false, "strongest_bragg_peak_of_the_cations": 0.336, "barriers_ev": {"electrons": 0.213, "holes": 2.011}, "r2scan_gap_at_one_k_point_ev": 1.452, "largest_force_left_ev_angstrom": 0.079, "structure_from_learned_potential": {"lattice_angstrom": [[9.228, 5.328, 0.0], [-9.228, 5.328, 0.0], [0.0, 0.0, 44.957]], "sites_fractional": [["Si", 0.9997, 0.499, 0.61], ["Si", 0.1723, 0.8393, 0.61], ["Si", 0.9987, 0.9983, 0.6108], ["Si", 0.1701, 0.3342, 0.6111], ["Si", 0.3351, 0.668, 0.6012], ["Si", 0.3353, 0.171, 0.6103], ["Si", 0.5092, 0.51, 0.6097], ["Si", 0.67, 0.8416, 0.6093], ["Si", 0.5001, 0.0039, 0.609], ["Si", 0.6653, 0.3322, 0.6104], ["Si", 0.839, 0.665, 0.6103], ["Si", 0.8362, 0.1689, 0.6104], ["C", 0.1673, 0.6685, 0.5958], ["C", 0.3353, 0.0044, 0.5953], ["C", 0.1666, 0.1669, 0.5964], ["C", 0.3363, 0.501, 0.5957], ["C", 0.501, 0.8363, 0.5951], ["C", 0.5015, 0.338, 0.5961], ["C", 0.6746, 0.6747, 0.596], ["C", 0.8361, 0.0038, 0.5953], ["C", 0.6687, 0.1674, 0.5957], ["C", 0.8339, 0.4979, 0.5956], ["C", 0.0036, 0.8339, 0.5963], ["C", 0.0037, 0.335, 0.5965], ["Si", 0.1658, 0.6669, 0.5529], ["Si", 0.3334, 0.0014, 0.5535], ["Si", 0.1661, 0.1663, 0.5542], ["Si", 0.3335, 0.499, 0.5529], ["Si", 0.5008, 0.8345, 0.5525], ["Si", 0.5004, 0.3341, 0.554], ["Si", 0.6689, 0.6682, 0.5539], ["Si", 0.8343, 0.0008, 0.5537], ["Si", 0.6672, 0.1672, 0.5538], ["Si", 0.8328, 0.4991, 0.5538], ["Si", 0.0005, 0.8338, 0.5541], ["Si", 1.0, 0.3328, 0.5541], ["C", 0.1667, 0.5, 0.5397], ["C", 0.3333, 0.8333, 0.5397], ["C", 0.1667, 1.0, 0.5397], ["C", 0.3333, 0.3333, 0.5397], ["C", 0.5, 0.6667, 0.5397], ["C", 0.5, 0.1667, 0.5397], ["C", 0.6667, 0.5, 0.5397], ["C", 0.8333, 0.8333, 0.5397], ["C", 0.6667, 1.0, 0.5397], ["C", 0.8333, 0.3333, 0.5397], ["C", 0.0, 0.6667, 0.5397], ["C", 0.0, 0.1667, 0.5397], ["Si", 0.1667, 0.5, 0.4975], ["Si", 0.3333, 0.8333, 0.4975], ["Si", 0.1667, 1.0, 0.4975], ["Si", 0.3333, 0.3333, 0.4975], ["Si", 0.5, 0.6667, 0.4975], ["Si", 0.5, 0.1667, 0.4975], ["Si", 0.6667, 0.5, 0.4975], ["Si", 0.8333, 0.8333, 0.4975], ["Si", 0.6667, 1.0, 0.4975], ["Si", 0.8333, 0.3333, 0.4975], ["Si", 0.0, 0.6667, 0.4975], ["Si", 0.0, 0.1667, 0.4975], ["C", 0.1667, 0.6667, 0.4835], ["C", 0.3333, 0.0, 0.4835], ["C", 0.1667, 0.1667, 0.4835], ["C", 0.3333, 0.5, 0.4835], ["C", 0.5, 0.8333, 0.4835], ["C", 0.5, 0.3333, 0.4835], ["C", 0.6667, 0.6667, 0.4835], ["C", 0.8333, 0.0, 0.4835], ["C", 0.6667, 0.1667, 0.4835], ["C", 0.8333, 0.5, 0.4835], ["C", 0.0, 0.8333, 0.4835], ["C", 0.0, 0.3333, 0.4835], ["Si", 0.1667, 0.6667, 0.4415], ["Si", 0.3333, 0.0, 0.4415], ["Si", 0.1667, 0.1667, 0.4415], ["Si", 0.3333, 0.5, 0.4415], ["Si", 0.5, 0.8333, 0.4415], ["Si", 0.5, 0.3333, 0.4415], ["Si", 0.6667, 0.6667, 0.4415], ["Si", 0.8333, 0.0, 0.4415], ["Si", 0.6667, 0.1667, 0.4415], ["Si", 0.8333, 0.5, 0.4415], ["Si", 0.0, 0.8333, 0.4415], ["Si", 0.0, 0.3333, 0.4415], ["C", 1.0, 0.5, 0.4277], ["C", 0.1667, 0.8333, 0.4277], ["C", 0.0, 0.0, 0.4277], ["C", 0.1667, 0.3333, 0.4277], ["C", 0.3333, 0.6667, 0.4277], ["C", 0.3333, 0.1667, 0.4277], ["C", 0.5, 0.5, 0.4277], ["C", 0.6667, 0.8333, 0.4277], ["C", 0.5, 1.0, 0.4277], ["C", 0.6667, 0.3333, 0.4277], ["C", 0.8333, 0.6667, 0.4277], ["C", 0.8333, 0.1667, 0.4277], ["Si", 1.0, 0.5, 0.3855], ["Si", 0.1667, 0.8333, 0.3855], ["Si", 0.0, 0.0, 0.3855], ["Si", 0.1667, 0.3333, 0.3855], ["Si", 0.3333, 0.6667, 0.3855], ["Si", 0.3333, 0.1667, 0.3855], ["Si", 0.5, 0.5, 0.3855], ["Si", 0.6667, 0.8333, 0.3855], ["Si", 0.5, 1.0, 0.3855], ["Si", 0.6667, 0.3333, 0.3855], ["Si", 0.8333, 0.6667, 0.3855], ["Si", 0.8333, 0.1667, 0.3855], ["C", 0.1667, 0.6667, 0.3715], ["C", 0.3333, 0.0, 0.3715], ["C", 0.1667, 0.1667, 0.3715], ["C", 0.3333, 0.5, 0.3715], ["C", 0.5, 0.8333, 0.3715], ["C", 0.5, 0.3333, 0.3715], ["C", 0.6667, 0.6667, 0.3715], ["C", 0.8333, 0.0, 0.3715], ["C", 0.6667, 0.1667, 0.3715], ["C", 0.8333, 0.5, 0.3715], ["C", 0.0, 0.8333, 0.3715], ["C", 0.0, 0.3333, 0.3715], ["H", 0.1667, 0.6667, 0.3477], ["H", 0.3333, 0.0, 0.3477], ["H", 0.1667, 0.1667, 0.3477], ["H", 0.3333, 0.5, 0.3477], ["H", 0.5, 0.8333, 0.3477], ["H", 0.5, 0.3333, 0.3477], ["H", 0.6667, 0.6667, 0.3477], ["H", 0.8333, 0.0, 0.3477], ["H", 0.6667, 0.1667, 0.3477], ["H", 0.8333, 0.5, 0.3477], ["H", 0.0, 0.8333, 0.3477], ["H", 0.0, 0.3333, 0.3477], ["Si", 0.9968, 0.4981, 0.0008], ["Si", 0.1639, 0.831, 0.9989], ["Si", 0.0045, 0.0031, 0.9995], ["Si", 0.165, 0.3337, 0.0012], ["Si", 0.3283, 0.6669, 0.0011], ["Si", 0.3346, 0.1671, 0.9993], ["Si", 0.4959, 0.5016, 0.9999], ["Si", 0.6617, 0.8326, 0.9992], ["Si", 0.4991, 0.9988, 0.9991], ["Si", 0.6684, 0.3292, 0.9995], ["Si", 0.8308, 0.6657, 0.9989], ["Si", 0.8381, 0.1686, 0.9991], ["C", 0.1619, 0.6664, 0.0144], ["C", 0.3322, 0.9987, 0.0127], ["C", 0.1692, 0.1681, 0.0141], ["C", 0.331, 0.5005, 0.0146], ["C", 0.4977, 0.8339, 0.014], ["C", 0.5011, 0.334, 0.0128], ["C", 0.6653, 0.6672, 0.0132], ["C", 0.834, 0.9995, 0.0127], ["C", 0.6675, 0.1631, 0.0134], ["C", 0.8306, 0.4995, 0.0137], ["C", 0.9988, 0.8329, 0.0129], ["C", 0.999, 0.3334, 0.0147], ["Si", 0.1656, 0.6669, 0.0562], ["Si", 0.3331, 0.9996, 0.0555], ["Si", 0.1673, 0.1668, 0.0561], ["Si", 0.3331, 0.5001, 0.0563], ["Si", 0.4999, 0.8339, 0.056], ["Si", 0.5002, 0.3335, 0.0555], ["Si", 0.6666, 0.6668, 0.0556], ["Si", 0.8334, 0.9999, 0.0554], ["Si", 0.6668, 0.1657, 0.0557], ["Si", 0.8326, 0.5, 0.0559], ["Si", 0.9997, 0.8331, 0.0556], ["Si", 0.9996, 0.3332, 0.0563], ["C", 0.1667, 0.5, 0.0699], ["C", 0.3333, 0.8333, 0.0699], ["C", 0.1667, 1.0, 0.0699], ["C", 0.3333, 0.3333, 0.0699], ["C", 0.5, 0.6667, 0.0699], ["C", 0.5, 0.1667, 0.0699], ["C", 0.6667, 0.5, 0.0699], ["C", 0.8333, 0.8333, 0.0699], ["C", 0.6667, 1.0, 0.0699], ["C", 0.8333, 0.3333, 0.0699], ["C", 0.0, 0.6667, 0.0699], ["C", 0.0, 0.1667, 0.0699], ["Si", 0.1667, 0.5, 0.112], ["Si", 0.3333, 0.8333, 0.112], ["Si", 0.1667, 1.0, 0.112], ["Si", 0.3333, 0.3333, 0.112], ["Si", 0.5, 0.6667, 0.112], ["Si", 0.5, 0.1667, 0.112], ["Si", 0.6667, 0.5, 0.112], ["Si", 0.8333, 0.8333, 0.112], ["Si", 0.6667, 1.0, 0.112], ["Si", 0.8333, 0.3333, 0.112], ["Si", 0.0, 0.6667, 0.112], ["Si", 0.0, 0.1667, 0.112], ["C", 0.1667, 0.6667, 0.126], ["C", 0.3333, 0.0, 0.126], ["C", 0.1667, 0.1667, 0.126], ["C", 0.3333, 0.5, 0.126], ["C", 0.5, 0.8333, 0.126], ["C", 0.5, 0.3333, 0.126], ["C", 0.6667, 0.6667, 0.126], ["C", 0.8333, 0.0, 0.126], ["C", 0.6667, 0.1667, 0.126], ["C", 0.8333, 0.5, 0.126], ["C", 0.0, 0.8333, 0.126], ["C", 0.0, 0.3333, 0.126], ["Si", 0.1667, 0.6667, 0.168], ["Si", 0.3333, 0.0, 0.168], ["Si", 0.1667, 0.1667, 0.168], ["Si", 0.3333, 0.5, 0.168], ["Si", 0.5, 0.8333, 0.168], ["Si", 0.5, 0.3333, 0.168], ["Si", 0.6667, 0.6667, 0.168], ["Si", 0.8333, 0.0, 0.168], ["Si", 0.6667, 0.1667, 0.168], ["Si", 0.8333, 0.5, 0.168], ["Si", 0.0, 0.8333, 0.168], ["Si", 0.0, 0.3333, 0.168], ["C", 1.0, 0.5, 0.1819], ["C", 0.1667, 0.8333, 0.1819], ["C", 0.0, 0.0, 0.1819], ["C", 0.1667, 0.3333, 0.1819], ["C", 0.3333, 0.6667, 0.1819], ["C", 0.3333, 0.1667, 0.1819], ["C", 0.5, 0.5, 0.1819], ["C", 0.6667, 0.8333, 0.1819], ["C", 0.5, 1.0, 0.1819], ["C", 0.6667, 0.3333, 0.1819], ["C", 0.8333, 0.6667, 0.1819], ["C", 0.8333, 0.1667, 0.1819], ["Si", 1.0, 0.5, 0.224], ["Si", 0.1667, 0.8333, 0.224], ["Si", 0.0, 0.0, 0.224], ["Si", 0.1667, 0.3333, 0.224], ["Si", 0.3333, 0.6667, 0.224], ["Si", 0.3333, 0.1667, 0.224], ["Si", 0.5, 0.5, 0.224], ["Si", 0.6667, 0.8333, 0.224], ["Si", 0.5, 1.0, 0.224], ["Si", 0.6667, 0.3333, 0.224], ["Si", 0.8333, 0.6667, 0.224], ["Si", 0.8333, 0.1667, 0.224], ["C", 0.1667, 0.6667, 0.238], ["C", 0.3333, 0.0, 0.238], ["C", 0.1667, 0.1667, 0.238], ["C", 0.3333, 0.5, 0.238], ["C", 0.5, 0.8333, 0.238], ["C", 0.5, 0.3333, 0.238], ["C", 0.6667, 0.6667, 0.238], ["C", 0.8333, 0.0, 0.238], ["C", 0.6667, 0.1667, 0.238], ["C", 0.8333, 0.5, 0.238], ["C", 0.0, 0.8333, 0.238], ["C", 0.0, 0.3333, 0.238], ["H", 0.1667, 0.6667, 0.2618], ["H", 0.3333, 0.0, 0.2618], ["H", 0.1667, 0.1667, 0.2618], ["H", 0.3333, 0.5, 0.2618], ["H", 0.5, 0.8333, 0.2618], ["H", 0.5, 0.3333, 0.2618], ["H", 0.6667, 0.6667, 0.2618], ["H", 0.8333, 0.0, 0.2618], ["H", 0.6667, 0.1667, 0.2618], ["H", 0.8333, 0.5, 0.2618], ["H", 0.0, 0.8333, 0.2618], ["H", 0.0, 0.3333, 0.2618], ["O", 0.8995, 0.2795, 0.8984], ["O", 0.1613, 0.8281, 0.9614], ["O", 0.659, 0.324, 0.6463], ["Sc", 0.1894, 0.5173, 0.727], ["O", 0.2362, 0.3825, 0.9124], ["O", 0.0388, 0.2137, 0.8409], ["O", 0.4747, 0.3672, 0.7623], ["O", 0.3341, 0.1623, 0.9621], ["O", 0.6374, 0.8744, 0.7056], ["O", 0.6363, 0.6596, 0.9058], ["Sc", 0.0997, 0.9722, 0.875], ["Nd", 0.7586, 0.7666, 0.6773], ["O", 0.3224, 0.6415, 0.6886], ["O", 0.7358, 0.358, 0.734], ["Sc", 0.6294, 0.0981, 0.8075], ["O", 0.364, 0.9198, 0.893], ["Nd", 0.0969, 0.8754, 0.7382], ["Nd", 0.3999, 0.3802, 0.6824], ["O", 0.3377, 0.1703, 0.6466], ["O", 0.8823, 0.5101, 0.8515], ["O", 0.1444, 0.0278, 0.7812], ["O", 0.1197, 0.5273, 0.8243], ["Nd", 0.5856, 0.4157, 0.9302], ["O", 0.509, 0.379, 0.8696], ["Sc", 0.6646, 0.0352, 0.6737], ["Sc", 0.4296, 0.8155, 0.7148], ["O", 0.7222, 0.5926, 0.8102], ["O", 0.193, 0.7859, 0.7805], ["O", 0.4256, 0.8946, 0.8224], ["Sc", 0.3225, 0.9802, 0.9355], ["O", 0.3184, 0.6695, 0.9656], ["O", 0.8853, 0.9058, 0.8612], ["Nd", 0.5058, 0.1752, 0.7422], ["O", 0.3312, 0.4217, 0.8089], ["O", 0.0208, 0.7923, 0.9007], ["Sc", 0.781, 0.9873, 0.7403], ["O", 0.6624, 0.0784, 0.7613], ["O", 0.7309, 0.839, 0.7718], ["Nd", 0.9029, 0.9558, 0.8083], ["O", 0.1205, 0.5793, 0.9143], ["Nd", 0.4146, 0.631, 0.9275], ["O", 0.46, 0.1295, 0.7931], ["Sc", 0.3428, 0.0176, 0.675], ["O", 0.8527, 0.1803, 0.9621], ["Sc", 0.6826, 0.1275, 0.936], ["Sc", 0.046, 0.384, 0.9336], ["Nd", 0.1452, 0.6722, 0.8688], ["O", 0.2454, 0.8369, 0.7038], ["O", 0.8998, 0.6773, 0.7546], ["Sc", 0.1625, 0.6662, 0.6733], ["O", 0.8084, 0.5073, 0.9078], ["O", 0.6112, 0.199, 0.8475], ["Nd", 0.277, 0.3811, 0.8611], ["O", 0.8338, 0.6657, 0.9619], ["O", 0.1864, 0.3377, 0.647], ["Sc", 0.8895, 0.1047, 0.8743], ["O", 0.8451, 0.1707, 0.711], ["O", 0.1904, 0.8403, 0.6462], ["O", 0.516, 0.0411, 0.7004], ["O", 0.0356, 0.5372, 0.706], ["Nd", 0.5318, 0.3545, 0.8162], ["Nd", 0.222, 0.2691, 0.7666], ["Nd", 0.7784, 0.6491, 0.8668], ["O", 0.7084, 0.9932, 0.9049], ["Sc", 0.9989, 0.3225, 0.8087], ["O", 0.2772, 0.1061, 0.8453], ["O", 0.8139, 0.3167, 0.7967], ["O", 0.9465, 0.1497, 0.7754], ["O", 0.8437, 0.6539, 0.6464], ["Nd", 0.8271, 0.8704, 0.9302], ["O", 0.3063, 0.133, 0.7077], ["Nd", 0.5364, 0.8828, 0.8668], ["O", 0.6411, 0.541, 0.7023], ["Nd", 0.3311, 0.6651, 0.7978], ["O", 0.4966, 0.0003, 0.6451], ["O", 0.9823, 0.9863, 0.6468], ["Nd", 0.0281, 0.1659, 0.6828], ["O", 0.518, 0.534, 0.6451], ["Sc", 0.1794, 0.1861, 0.9359], ["O", 0.4973, 0.003, 0.9613], ["O", 0.6625, 0.865, 0.645], ["Nd", 0.9538, 0.6024, 0.7998], ["Nd", 0.804, 0.446, 0.6849], ["O", 0.6734, 0.3137, 0.9634], ["O", 0.3622, 0.6374, 0.8666], ["Sc", 0.4369, 0.1477, 0.8756], ["Sc", 0.853, 0.2808, 0.7515], ["O", 0.2084, 0.3466, 0.7168], ["O", 0.1548, 0.327, 0.9649], ["O", 0.0213, 0.0158, 0.963], ["O", 0.4851, 0.5055, 0.9636], ["O", 0.0257, 0.0868, 0.9029], ["O", 0.5954, 0.2096, 0.9078], ["O", 0.8377, 0.1684, 0.647], ["O", 0.9268, 0.9452, 0.7152], ["O", 0.0092, 0.5106, 0.6459], ["Sc", 0.2615, 0.9602, 0.8097], ["Sc", 0.986, 0.6446, 0.9354], ["O", 0.2772, 0.1056, 0.907], ["O", 0.6489, 0.8303, 0.963], ["O", 0.0771, 0.8204, 0.8366], ["O", 0.0828, 0.4312, 0.7662], ["Sc", 0.7722, 0.3426, 0.8787], ["Nd", 0.6627, 0.6064, 0.7545], ["O", 0.376, 0.6707, 0.7477], ["O", 0.9915, 0.4938, 0.9643], ["O", 0.7418, 0.0298, 0.8344]]}, "structure_after_r2scan": {"lattice_angstrom": [[9.228, 5.328, 0.0], [-9.228, 5.328, 0.0], [0.0, 0.0, 44.957]], "sites_fractional": [["Si", 0.9981, 0.4972, 0.6106], ["Si", 0.172, 0.8395, 0.6103], ["Si", 0.997, 0.9953, 0.6109], ["Si", 0.1697, 0.332, 0.6115], ["Si", 0.3351, 0.6665, 0.6018], ["Si", 0.3349, 0.17, 0.6107], ["Si", 0.5094, 0.5093, 0.6102], ["Si", 0.6693, 0.8397, 0.6095], ["Si", 0.4999, 0.0026, 0.6094], ["Si", 0.6653, 0.3308, 0.6114], ["Si", 0.8384, 0.6636, 0.6111], ["Si", 0.8364, 0.1673, 0.6107], ["C", 0.167, 0.6675, 0.5965], ["C", 0.3357, 0.0039, 0.5956], ["C", 0.1659, 0.1648, 0.5967], ["C", 0.3359, 0.4996, 0.596], ["C", 0.5005, 0.8351, 0.5952], ["C", 0.5017, 0.3369, 0.5966], ["C", 0.6744, 0.6735, 0.5963], ["C", 0.8354, 0.0023, 0.5955], ["C", 0.6688, 0.1666, 0.5963], ["C", 0.833, 0.4969, 0.5961], ["C", 0.0026, 0.832, 0.5965], ["C", 0.0035, 0.3341, 0.5969], ["Si", 0.1659, 0.6667, 0.5531], ["Si", 0.3335, 0.0015, 0.5538], ["Si", 0.1658, 0.1657, 0.5544], ["Si", 0.3334, 0.4988, 0.5531], ["Si", 0.5007, 0.8342, 0.5526], ["Si", 0.5007, 0.3339, 0.5543], ["Si", 0.6692, 0.6681, 0.5541], ["Si", 0.8342, 0.0005, 0.5538], ["Si", 0.6672, 0.1672, 0.5541], ["Si", 0.8325, 0.4987, 0.5542], ["Si", 0.0003, 0.8334, 0.5542], ["Si", 0.9999, 0.3325, 0.5544], ["C", 0.1667, 0.5, 0.5397], ["C", 0.3333, 0.8333, 0.5397], ["C", 0.1667, 1.0, 0.5397], ["C", 0.3333, 0.3333, 0.5397], ["C", 0.5, 0.6667, 0.5397], ["C", 0.5, 0.1667, 0.5397], ["C", 0.6667, 0.5, 0.5397], ["C", 0.8333, 0.8333, 0.5397], ["C", 0.6667, 1.0, 0.5397], ["C", 0.8333, 0.3333, 0.5397], ["C", 0.0, 0.6667, 0.5397], ["C", 0.0, 0.1667, 0.5397], ["Si", 0.1667, 0.5, 0.4975], ["Si", 0.3333, 0.8333, 0.4975], ["Si", 0.1667, 1.0, 0.4975], ["Si", 0.3333, 0.3333, 0.4975], ["Si", 0.5, 0.6667, 0.4975], ["Si", 0.5, 0.1667, 0.4975], ["Si", 0.6667, 0.5, 0.4975], ["Si", 0.8333, 0.8333, 0.4975], ["Si", 0.6667, 1.0, 0.4975], ["Si", 0.8333, 0.3333, 0.4975], ["Si", 0.0, 0.6667, 0.4975], ["Si", 0.0, 0.1667, 0.4975], ["C", 0.1667, 0.6667, 0.4835], ["C", 0.3333, 0.0, 0.4835], ["C", 0.1667, 0.1667, 0.4835], ["C", 0.3333, 0.5, 0.4835], ["C", 0.5, 0.8333, 0.4835], ["C", 0.5, 0.3333, 0.4835], ["C", 0.6667, 0.6667, 0.4835], ["C", 0.8333, 0.0, 0.4835], ["C", 0.6667, 0.1667, 0.4835], ["C", 0.8333, 0.5, 0.4835], ["C", 0.0, 0.8333, 0.4835], ["C", 0.0, 0.3333, 0.4835], ["Si", 0.1667, 0.6667, 0.4415], ["Si", 0.3333, 0.0, 0.4415], ["Si", 0.1667, 0.1667, 0.4415], ["Si", 0.3333, 0.5, 0.4415], ["Si", 0.5, 0.8333, 0.4415], ["Si", 0.5, 0.3333, 0.4415], ["Si", 0.6667, 0.6667, 0.4415], ["Si", 0.8333, 0.0, 0.4415], ["Si", 0.6667, 0.1667, 0.4415], ["Si", 0.8333, 0.5, 0.4415], ["Si", 0.0, 0.8333, 0.4415], ["Si", 0.0, 0.3333, 0.4415], ["C", 1.0, 0.5, 0.4277], ["C", 0.1667, 0.8333, 0.4277], ["C", 0.0, 0.0, 0.4277], ["C", 0.1667, 0.3333, 0.4277], ["C", 0.3333, 0.6667, 0.4277], ["C", 0.3333, 0.1667, 0.4277], ["C", 0.5, 0.5, 0.4277], ["C", 0.6667, 0.8333, 0.4277], ["C", 0.5, 1.0, 0.4277], ["C", 0.6667, 0.3333, 0.4277], ["C", 0.8333, 0.6667, 0.4277], ["C", 0.8333, 0.1667, 0.4277], ["Si", 1.0, 0.5, 0.3855], ["Si", 0.1667, 0.8333, 0.3855], ["Si", 0.0, 0.0, 0.3855], ["Si", 0.1667, 0.3333, 0.3855], ["Si", 0.3333, 0.6667, 0.3855], ["Si", 0.3333, 0.1667, 0.3855], ["Si", 0.5, 0.5, 0.3855], ["Si", 0.6667, 0.8333, 0.3855], ["Si", 0.5, 1.0, 0.3855], ["Si", 0.6667, 0.3333, 0.3855], ["Si", 0.8333, 0.6667, 0.3855], ["Si", 0.8333, 0.1667, 0.3855], ["C", 0.1667, 0.6667, 0.3715], ["C", 0.3333, 0.0, 0.3715], ["C", 0.1667, 0.1667, 0.3715], ["C", 0.3333, 0.5, 0.3715], ["C", 0.5, 0.8333, 0.3715], ["C", 0.5, 0.3333, 0.3715], ["C", 0.6667, 0.6667, 0.3715], ["C", 0.8333, 0.0, 0.3715], ["C", 0.6667, 0.1667, 0.3715], ["C", 0.8333, 0.5, 0.3715], ["C", 0.0, 0.8333, 0.3715], ["C", 0.0, 0.3333, 0.3715], ["H", 0.1667, 0.6667, 0.3477], ["H", 0.3333, 0.0, 0.3477], ["H", 0.1667, 0.1667, 0.3477], ["H", 0.3333, 0.5, 0.3477], ["H", 0.5, 0.8333, 0.3477], ["H", 0.5, 0.3333, 0.3477], ["H", 0.6667, 0.6667, 0.3477], ["H", 0.8333, 0.0, 0.3477], ["H", 0.6667, 0.1667, 0.3477], ["H", 0.8333, 0.5, 0.3477], ["H", 0.0, 0.8333, 0.3477], ["H", 0.0, 0.3333, 0.3477], ["Si", 0.996, 0.4973, 0.0008], ["Si", 0.1618, 0.829, 0.9986], ["Si", 0.9998, 0.9998, 0.9996], ["Si", 0.1628, 0.3316, 0.001], ["Si", 0.3284, 0.6664, 0.0001], ["Si", 0.3322, 0.1654, 0.9991], ["Si", 0.4942, 0.4988, 0.9997], ["Si", 0.6609, 0.8316, 0.9993], ["Si", 0.4984, 0.9981, 0.9991], ["Si", 0.6663, 0.3295, 0.9994], ["Si", 0.8298, 0.6646, 0.9988], ["Si", 0.8349, 0.1674, 0.9993], ["C", 0.1621, 0.6654, 0.014], ["C", 0.3306, 0.9973, 0.0125], ["C", 0.1665, 0.1657, 0.0138], ["C", 0.3296, 0.4993, 0.0141], ["C", 0.4967, 0.8328, 0.0138], ["C", 0.4987, 0.3322, 0.0129], ["C", 0.6637, 0.6653, 0.013], ["C", 0.8319, 0.9988, 0.0129], ["C", 0.6657, 0.1633, 0.0134], ["C", 0.8301, 0.4989, 0.0136], ["C", 0.9974, 0.8316, 0.013], ["C", 0.9976, 0.3323, 0.0145], ["Si", 0.1657, 0.6666, 0.0559], ["Si", 0.3327, 0.9992, 0.0554], ["Si", 0.1669, 0.1664, 0.0558], ["Si", 0.3327, 0.4999, 0.0559], ["Si", 0.4996, 0.8335, 0.0558], ["Si", 0.4997, 0.3331, 0.0554], ["Si", 0.6663, 0.6663, 0.0554], ["Si", 0.8329, 0.9998, 0.0554], ["Si", 0.6665, 0.1657, 0.0556], ["Si", 0.8325, 0.5, 0.0557], ["Si", 0.9995, 0.8327, 0.0554], ["Si", 0.9993, 0.3331, 0.0562], ["C", 0.1667, 0.5, 0.0699], ["C", 0.3333, 0.8333, 0.0699], ["C", 0.1667, 1.0, 0.0699], ["C", 0.3333, 0.3333, 0.0699], ["C", 0.5, 0.6667, 0.0699], ["C", 0.5, 0.1667, 0.0699], ["C", 0.6667, 0.5, 0.0699], ["C", 0.8333, 0.8333, 0.0699], ["C", 0.6667, 1.0, 0.0699], ["C", 0.8333, 0.3333, 0.0699], ["C", 0.0, 0.6667, 0.0699], ["C", 0.0, 0.1667, 0.0699], ["Si", 0.1667, 0.5, 0.112], ["Si", 0.3333, 0.8333, 0.112], ["Si", 0.1667, 1.0, 0.112], ["Si", 0.3333, 0.3333, 0.112], ["Si", 0.5, 0.6667, 0.112], ["Si", 0.5, 0.1667, 0.112], ["Si", 0.6667, 0.5, 0.112], ["Si", 0.8333, 0.8333, 0.112], ["Si", 0.6667, 1.0, 0.112], ["Si", 0.8333, 0.3333, 0.112], ["Si", 0.0, 0.6667, 0.112], ["Si", 0.0, 0.1667, 0.112], ["C", 0.1667, 0.6667, 0.126], ["C", 0.3333, 0.0, 0.126], ["C", 0.1667, 0.1667, 0.126], ["C", 0.3333, 0.5, 0.126], ["C", 0.5, 0.8333, 0.126], ["C", 0.5, 0.3333, 0.126], ["C", 0.6667, 0.6667, 0.126], ["C", 0.8333, 0.0, 0.126], ["C", 0.6667, 0.1667, 0.126], ["C", 0.8333, 0.5, 0.126], ["C", 0.0, 0.8333, 0.126], ["C", 0.0, 0.3333, 0.126], ["Si", 0.1667, 0.6667, 0.168], ["Si", 0.3333, 0.0, 0.168], ["Si", 0.1667, 0.1667, 0.168], ["Si", 0.3333, 0.5, 0.168], ["Si", 0.5, 0.8333, 0.168], ["Si", 0.5, 0.3333, 0.168], ["Si", 0.6667, 0.6667, 0.168], ["Si", 0.8333, 0.0, 0.168], ["Si", 0.6667, 0.1667, 0.168], ["Si", 0.8333, 0.5, 0.168], ["Si", 0.0, 0.8333, 0.168], ["Si", 0.0, 0.3333, 0.168], ["C", 1.0, 0.5, 0.1819], ["C", 0.1667, 0.8333, 0.1819], ["C", 0.0, 0.0, 0.1819], ["C", 0.1667, 0.3333, 0.1819], ["C", 0.3333, 0.6667, 0.1819], ["C", 0.3333, 0.1667, 0.1819], ["C", 0.5, 0.5, 0.1819], ["C", 0.6667, 0.8333, 0.1819], ["C", 0.5, 1.0, 0.1819], ["C", 0.6667, 0.3333, 0.1819], ["C", 0.8333, 0.6667, 0.1819], ["C", 0.8333, 0.1667, 0.1819], ["Si", 1.0, 0.5, 0.224], ["Si", 0.1667, 0.8333, 0.224], ["Si", 0.0, 0.0, 0.224], ["Si", 0.1667, 0.3333, 0.224], ["Si", 0.3333, 0.6667, 0.224], ["Si", 0.3333, 0.1667, 0.224], ["Si", 0.5, 0.5, 0.224], ["Si", 0.6667, 0.8333, 0.224], ["Si", 0.5, 1.0, 0.224], ["Si", 0.6667, 0.3333, 0.224], ["Si", 0.8333, 0.6667, 0.224], ["Si", 0.8333, 0.1667, 0.224], ["C", 0.1667, 0.6667, 0.238], ["C", 0.3333, 0.0, 0.238], ["C", 0.1667, 0.1667, 0.238], ["C", 0.3333, 0.5, 0.238], ["C", 0.5, 0.8333, 0.238], ["C", 0.5, 0.3333, 0.238], ["C", 0.6667, 0.6667, 0.238], ["C", 0.8333, 0.0, 0.238], ["C", 0.6667, 0.1667, 0.238], ["C", 0.8333, 0.5, 0.238], ["C", 0.0, 0.8333, 0.238], ["C", 0.0, 0.3333, 0.238], ["H", 0.1667, 0.6667, 0.2618], ["H", 0.3333, 0.0, 0.2618], ["H", 0.1667, 0.1667, 0.2618], ["H", 0.3333, 0.5, 0.2618], ["H", 0.5, 0.8333, 0.2618], ["H", 0.5, 0.3333, 0.2618], ["H", 0.6667, 0.6667, 0.2618], ["H", 0.8333, 0.0, 0.2618], ["H", 0.6667, 0.1667, 0.2618], ["H", 0.8333, 0.5, 0.2618], ["H", 0.0, 0.8333, 0.2618], ["H", 0.0, 0.3333, 0.2618], ["O", 0.8751, 0.2534, 0.9007], ["O", 0.1577, 0.8246, 0.961], ["O", 0.6587, 0.3206, 0.6475], ["Sc", 0.1859, 0.5102, 0.7242], ["O", 0.2205, 0.3642, 0.9123], ["O", 0.0239, 0.1936, 0.8426], ["O", 0.465, 0.3475, 0.764], ["O", 0.3286, 0.1584, 0.9617], ["O", 0.6381, 0.8679, 0.7059], ["O", 0.6293, 0.6408, 0.9063], ["Sc", 0.0835, 0.9594, 0.8748], ["Nd", 0.7526, 0.7608, 0.6774], ["O", 0.3149, 0.6391, 0.6863], ["O", 0.7331, 0.3432, 0.7327], ["Sc", 0.6544, 0.1162, 0.8078], ["O", 0.3578, 0.9098, 0.8935], ["Nd", 0.0799, 0.8383, 0.7394], ["Nd", 0.3979, 0.3721, 0.681], ["O", 0.3376, 0.1706, 0.6473], ["O", 0.8878, 0.5076, 0.8536], ["O", 0.1396, 0.007, 0.7781], ["O", 0.1145, 0.5146, 0.8253], ["Nd", 0.5751, 0.4014, 0.9297], ["O", 0.4737, 0.3584, 0.8689], ["Sc", 0.6644, 0.0297, 0.6737], ["Sc", 0.4278, 0.8074, 0.7132], ["O", 0.6936, 0.5446, 0.8118], ["O", 0.1754, 0.7584, 0.7793], ["O", 0.3519, 0.834, 0.8291], ["Sc", 0.3221, 0.9755, 0.9361], ["O", 0.32, 0.6697, 0.9645], ["O", 0.8661, 0.886, 0.8604], ["Nd", 0.5091, 0.1642, 0.7431], ["O", 0.2714, 0.3725, 0.8061], ["O", 0.0083, 0.7767, 0.8984], ["Sc", 0.7857, 0.9743, 0.7406], ["O", 0.6735, 0.0758, 0.7618], ["O", 0.7355, 0.8238, 0.7726], ["Nd", 0.9086, 0.9454, 0.8083], ["O", 0.1016, 0.5608, 0.912], ["Nd", 0.4046, 0.6065, 0.9276], ["O", 0.458, 0.1019, 0.7936], ["Sc", 0.3467, 0.0194, 0.676], ["O", 0.846, 0.1792, 0.9623], ["Sc", 0.6802, 0.1148, 0.9342], ["Sc", 0.0333, 0.372, 0.9341], ["Nd", 0.1442, 0.6713, 0.8673], ["O", 0.2455, 0.8388, 0.7044], ["O", 0.8854, 0.6486, 0.7576], ["Sc", 0.1562, 0.6689, 0.6726], ["O", 0.7942, 0.4946, 0.9076], ["O", 0.6052, 0.2006, 0.8466], ["Nd", 0.2624, 0.3749, 0.8625], ["O", 0.8342, 0.6659, 0.9617], ["O", 0.1858, 0.3329, 0.6476], ["Sc", 0.8688, 0.0807, 0.8745], ["O", 0.8517, 0.1605, 0.7114], ["O", 0.1897, 0.8439, 0.6465], ["O", 0.5176, 0.0344, 0.7013], ["O", 0.0328, 0.5493, 0.7068], ["Nd", 0.4867, 0.3174, 0.816], ["Nd", 0.2126, 0.2412, 0.7597], ["Nd", 0.7687, 0.6335, 0.8664], ["O", 0.6891, 0.9678, 0.9046], ["Sc", 0.0332, 0.3148, 0.8069], ["O", 0.2638, 0.0799, 0.8443], ["O", 0.8356, 0.3094, 0.7972], ["O", 0.9559, 0.1359, 0.7749], ["O", 0.8425, 0.6517, 0.6475], ["Nd", 0.8146, 0.8508, 0.9303], ["O", 0.3275, 0.1465, 0.7089], ["Nd", 0.5172, 0.8635, 0.8665], ["O", 0.6414, 0.5402, 0.7037], ["Nd", 0.3042, 0.65, 0.7947], ["O", 0.4961, 0.9975, 0.6457], ["O", 0.9771, 0.9781, 0.6469], ["Nd", 0.0217, 0.1558, 0.6809], ["O", 0.5205, 0.5345, 0.6457], ["Sc", 0.1641, 0.1688, 0.9362], ["O", 0.4972, 0.0032, 0.9615], ["O", 0.6603, 0.8603, 0.6455], ["Nd", 0.9337, 0.5718, 0.8026], ["Nd", 0.8009, 0.4516, 0.6851], ["O", 0.6687, 0.3171, 0.9634], ["O", 0.3576, 0.621, 0.8717], ["Sc", 0.4236, 0.1338, 0.8756], ["Sc", 0.8569, 0.2725, 0.7505], ["O", 0.2046, 0.3373, 0.7129], ["O", 0.15, 0.3211, 0.9647], ["O", 0.0082, 0.0058, 0.963], ["O", 0.4819, 0.4962, 0.9632], ["O", 0.0052, 0.0627, 0.9033], ["O", 0.5824, 0.1974, 0.9075], ["O", 0.8395, 0.1645, 0.6476], ["O", 0.9284, 0.9294, 0.7145], ["O", 0.0031, 0.5068, 0.6467], ["Sc", 0.2438, 0.9336, 0.8095], ["Sc", 0.979, 0.6346, 0.9343], ["O", 0.2618, 0.0898, 0.9066], ["O", 0.6515, 0.8315, 0.9632], ["O", 0.0449, 0.8036, 0.8327], ["O", 0.0896, 0.4216, 0.7634], ["Sc", 0.7679, 0.3346, 0.8791], ["Nd", 0.6567, 0.5862, 0.7568], ["O", 0.3698, 0.6625, 0.7456], ["O", 0.9898, 0.4915, 0.9642], ["O", 0.7176, 0.0054, 0.8344]]}, "definitions": "The barrier for holes is the channel's valence edge less the insulator's, and that for electrons is the insulator's conduction edge less the channel's. By our own rule, the glass's valence edge passes over one filled level for every 20 anions, which in oxides usually puts it 0.2 to 0.7 eV under the highest, and with nitrogen can put it further. Its conduction edge passes over up to as many empty levels that are spread over fewer than ten atoms.", "run_times": ["r²SCAN and HSE06 on the channel's crystal in our DFT code (8 atoms): 8 s on 16 vCPUs (Intel Xeon).", "melt, quench and vibrations of the glass with PET-MAD, 6 runs (100 atoms): 2,525 to 7,124 s each on 4 vCPUs (AMD EPYC).", "r²SCAN relaxation of the glass in our DFT code, 6 runs (100 atoms): 123 to 867 s each on 16 vCPUs (AMD EPYC, Intel Xeon).", "levels of the glass in our DFT code, once with HSE06 and twice with dielectric-dependent PBE0, 6 runs (100 atoms): 252 to 1,923 s each on 16 vCPUs (AMD EPYC).", "melt and quench of the insulator on the channel with PET-MAD, 10 runs (275 atoms): 796 to 2,896 s each on 16 vCPUs (AMD EPYC, Intel Xeon).", "r²SCAN relaxation of the stack in our DFT code, 10 runs (371 atoms): 306 to 599 s each on 16 vCPUs (Intel Xeon)."]}